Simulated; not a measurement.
{"formula": "In4Se3S", "space_group": "Pmn2_1", "property": "spin–orbit splittings at the band edges", "method": {"name": "r²SCAN with spin–orbit coupling", "program": "dft", "known_error": "In our tests on 11 semiconductors with no atom heavier than tellurium, r²SCAN's split-off energies were typically 5% under the measured ones (in Carrier and Wei, arXiv:cond-mat/0403409), while its gaps are usually too narrow, and its spin splittings have had only one test against measurement (Sakano et al., arXiv:1205.3005)."}, "notes": ["The bands, and so the gap, were made self-consistent with spin–orbit coupling, with no atom moved.", "Coordinates of k are in the reciprocal axes of the conventional cell."], "caution": "The crystal's structure or ground state is in some doubt; see the notes after the results.", "values": {"r²SCAN_gap_without_the_coupling_eV": 0.88, "r²SCAN_gap_with_the_coupling_eV": 0.87, "valence_top_at": "near k = (0.01, 0, 0.49)", "conduction_bottom_at": "zone-boundary point k = (0, 0.5, 0)", "valence_spin_splitting_meV": 0, "conduction_spin_splitting_meV": 0, "conduction_spin_splitting_coefficient_α_eV_Å": "under 0.05"}, "structure": {"cell": {"a": 8.095, "b": 9.687, "c": 6.522}, "sites": [["In", "2a", 0, 0.1158, 0], ["In", "2a", 0, 0.8678, 0.4914], ["In", "4b", 0.2222, 0.3385, 0.4427], ["Se", "2a", 0, 0.8589, 0.8934], ["Se", "4b", 0.2425, 0.2735, 0.892], ["S", "2a", 0, 0.1121, 0.3845]], "relaxed_in": "r²SCAN+rVV10", "starting_structure": "a calculated one from the Alexandria database"}, "ground_state": {"method": "r²SCAN+rVV10", "program": "dft", "energy_above_hull_meV_per_atom": 139, "magnetic_order": "none"}, "notes_on_the_results": {"notes": ["Without the coupling, neither edge is a threefold level that lies clear of the other bands, so no split-off energy is given.", "Spins at the valence edge: the band's two branches lie within 1 meV of each other. The edge lies 0.017 Å⁻¹ from the zone-boundary point k = (0, 0, 0.5), where time reversal makes them meet, and 1.3 meV higher than the band there. That is more than the splitting, so the edge has been moved by something else, and no linear coefficient describes it.", "Spins at the conduction edge: the band's two branches lie within 1 meV of each other. Near the zone-boundary point k = (0, 0.5, 0) they have no splitting that is linear in k, or one with a coefficient under 0.05 eV Å. The fit gives about 0.029, which is too small to be resolved here.", "The remaining notes are on the crystal's structure and ground state.", "At its size, the gap in r²SCAN+rVV10 is typically 20 to 40% too narrow, by our tests, and can be under half the real one."]}, "run_times": {"this_property": ["r²SCAN single point, 2 runs (16 atoms): 22 s (24 k-points) and 51 s (72 k-points) on 4 vCPUs (AMD EPYC).", "r²SCAN single point with band energies (16 atoms, 54 k-points, bands at 73 k-points): 32 s on 16 vCPUs (AMD EPYC).", "r²SCAN single point with band energies (16 atoms, 54 k-points, bands at 8 k-points): 42 s on 4 vCPUs (AMD EPYC).", "r²SCAN+SOC single point with band energies (16 atoms, 36 k-points, with a search for the band edges over many further k-points): 2.7 min on 16 vCPUs (AMD EPYC).", "Together these used 59 vCPU-minutes."]}}